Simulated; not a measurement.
{"formula": "VNiRhPt", "space_group": "I-4m2", "property": "magnetic ordering temperature, exchange couplings and magnons", "method": {"name": "r²SCAN linear response, with a classical Monte Carlo", "program": "The DFT code and UppASD 6.0.2"}, "notes": ["The spins are turned slightly, with all the electrons free to relax, and the energy is mapped on E = −Σ J e·e over pairs of unit vectors, so a positive J favours parallel spins.", "The Curie–Weiss temperature is much rougher than an ordering temperature, and can have the wrong sign where couplings compete.", "A coupling's neighbours are the number of such pairs that an atom of its first site has, on average.", "The values leave out spin–orbit coupling."], "caution": "Some of these results are doubtful; see the notes after them.", "values": {"neel_temperature_K": 142, "mean_field_temperature_K": 159, "curie_weiss_temperature_K": 106, "model_keeps_the_order": true, "magnon_bandwidth_meV": 173, "fastest_magnon_speed_km_per_s": 50, "slowest_magnon_speed_km_per_s": 36, "mean_spins_by_hirshfeld_partitioning_μB": {"V": 0.57}, "chief_couplings": [{"pair": "V–V", "distance_Å": 3.81, "neighbours": 4, "spins": "opposed", "J_meV": -2.71}, {"pair": "V–V", "distance_Å": 4.51, "neighbours": 8, "spins": "half opposed", "J_meV": 0.67}, {"pair": "V–V", "distance_Å": 5.39, "neighbours": 4, "spins": "parallel", "J_meV": 2.09}, {"pair": "V–V", "distance_Å": 7.02, "neighbours": 16, "spins": "half opposed", "J_meV": 0.49}, {"pair": "V–V", "distance_Å": 7.23, "neighbours": 2, "spins": "parallel", "J_meV": 1.78}, {"pair": "V–V", "distance_Å": 7.62, "neighbours": 4, "spins": "parallel", "J_meV": 0.66}, {"pair": "V–V", "distance_Å": 8.17, "neighbours": 8, "spins": "opposed", "J_meV": -0.6}]}, "structure": {"cell": {"a": 3.808, "c": 7.228}, "sites": [["V", "2a", 0, 0, 0], ["Ni", "2b", 0, 0, 0.5], ["Rh", "2c", 0, 0.5, 0.25], ["Pt", "2d", 0, 0.5, 0.75]], "relaxed_in": "r²SCAN", "starting_structure": "a calculated one from the Alexandria database"}, "ground_state": {"method": "r²SCAN", "program": "dft", "energy_above_hull_meV_per_atom": 5, "magnetic_order": "antiferromagnetic"}, "notes_on_the_results": {"notes": ["In this calculation it is a metal. The moment on Ni (0.52 μB) counts as induced, and not as a spin. Induced moments are by Hirshfeld's partitioning. The spins of V are given the atoms' own moments, by Hirshfeld's partitioning, since the DFT code's figure for the moment that turns with each is much smaller, or of the other sign. The magnons depend on that choice, and are rough.", "All of one atom's couplings add up to: V +42.0 meV. In such a sum each counts as positive where it favours this order. The model fades them out between 12 and 24 Å, and each sum is of the faded ones, though the chief couplings are given whole. Couplings that aren't listed change these sums markedly. Pairs that the crystal's symmetry relates have different couplings in this order, which no Heisenberg model on a rigid lattice would give. The couplings are therefore averaged for all but the magnons, and then add up to: V +41.0 meV. In the model, parallel spins lie 6.8 meV per spin above this order, with the structure held.", "In the model this order is stable against every small turn, so no spiral, canting or other order lies lower.", "Moments this small change their size as they turn, which the model leaves out, so the temperatures may be wrong by a factor of two or more.", "The magnons are from linear spin-wave theory without anisotropy. The higher magnons would be broadened by the electrons' spin flips. The model holds these small moments at a fixed size, so its magnons may be far off.", "The response is on a k-mesh of 1,089 points, with a smearing of 0.1 eV.", "A metal's distant couplings converge slowly. In our test on 142 metals of up to 16 atoms, by the force theorem, a k-mesh 1.5 times as fine, with the couplings faded out by 36 Å, changed the mean-field temperature by a median 1%. It changed those stiffnesses and magnon speeds that we would give as values by a median 3%, and one in ten by over 14%, and it reversed the order's stability against small turns in 9 of the metals.", "The remaining notes are on the crystal's structure and ground state.", "DFT often gives a metal weak moments that the real one lacks, so this one's may not be real."]}, "run_times": {"this_property": ["r²SCAN single point (8 atoms, 144 k-points, spin-polarised, light settings): 15 s on 4 vCPUs (AMD EPYC).", "r²SCAN single point with exchange couplings (8 atoms, 1,089 k-points, spin-polarised): 9.4 min on 16 vCPUs (Intel Xeon).", "UppASD, classical Heisenberg Monte Carlo temperature scan with the model's ground state and spin waves (2 spins and 1,086 couplings per cell, supercells of some thousands of spins): 8.4 min on 2 vCPUs (AMD EPYC).", "Together these used 2.8 vCPU-hours."]}}